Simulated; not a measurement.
{"formula": "Bi12SiO20", "space_group": "I23", "property": "point defect", "of": {"defect": "interstitial Bi"}, "method": {"name": "r²SCAN supercell at one k-point, searched from several starting structures in PBEsol, corrected for its size, and set against HSE06's band edges", "program": "VASP 6.6.1, with our DFT code for the band edges and the permittivity, and pydefect 0.10.1 for the correction", "known_error": "This sort of defect wasn't checked systematically, but donors' levels deeper than 0.1 eV were 0.4 eV from measured ones on average, and anion vacancies' 0.6 eV; formation energies were 0.5 eV off for Schottky and Frenkel pairs, nearly all in halides, and a like calculation of neutral oxygen vacancies was 0.8 eV off."}, "notes": ["The band edges are HSE06's, by our DFT code, 3.6 eV apart. Aligned by the mean electrostatic potential, HSE06's valence-band top lies 0.53 eV below r²SCAN's, and its conduction-band bottom 0.20 eV above r²SCAN's, whose gap is 2.88 eV with the supercell's settings. These values leave out spin–orbit coupling, which narrows the ground state's gap by 0.35 eV. Unless it is said below, a deep level stays put while those edges move, so its depth changes by that edge's shift.", "Each charge's spin was chosen in PBEsol, at a k-point that splits degenerate levels, so a higher one may be the true one. Only its likeliest places were calculated, so a lower one may have been missed. Only the nearest neighbours are listed, so longer bonds may be left out.", "The remaining notes are on the crystal's structure and ground state.", "With spin–orbit coupling a gap in r²SCAN is usually too narrow, so it needn't be nearer the real one than the gap without."], "caution": "Some of these results are doubtful; see the notes after them.", "values": {"stable_charges": null, "transition_levels": null, "formation_energy_with_fermi_level_at_valence_band_top_eV": null, "formation_energy_with_fermi_level_in_mid_gap_eV": null}, "structure": {"cell": {"a": 10.147}, "sites": [["Bi", "24f", 0.0162, 0.1759, 0.3178], ["Si", "2a", 0, 0, 0], ["O", "8c", 0.1972, 0.1972, 0.1972], ["O", "8c", 0.4061, 0.4061, 0.4061], ["O", "24f", 0.0136, 0.3667, 0.7503]], "relaxed_in": "r²SCAN", "starting_structure": "a measured one from the Crystallography Open Database"}, "ground_state": {"method": "r²SCAN", "program": "our DFT code", "energy_above_hull_meV_per_atom": 0, "magnetic_order": "none"}, "notes_on_the_results": {"notes": ["Charges from +3 to −3 were calculated, in a supercell of 66 atoms whose images lie 10.1 Å apart. There, at one mean-value k-point, away from Γ, VASP relaxed 18 defect structures with PBEsol, and then, with r²SCAN, the best at each charge that the defect held. A relaxation stops, often at its first step in the second functional, once it is predicted to gain under 4 meV more in the first or 8 meV in the second, and that gain is counted. One that runs out of steps may have up to 50 meV left. The size correction (after Kumagai and Oba) uses a static permittivity of 42.", "The defect's levels aren't settled, since at a charge of −3 the whole cell rearranged. Started from the same rearrangement, the perfect supercell gains nothing that matters in PBEsol, so the rearrangement is the defect's own, and reaches too far for this cell.", "The study goes on without counting those runs of the defect, so none of the numbers below is settled. That leaves no calculated state at a charge of −3, though one there may be stable. It may lie far lower, so any formation energy below may be far too high, and any charge beyond those that were calculated is a guess. As the Fermi level rises through the gap, the defect's charge goes from +3 to +1, then −1, then −2. (+3/+1) lies 2.51 eV above the valence-band top and 1.10 eV below the conduction-band bottom. It takes more than one electron at once (negative U), and there the charge +2 lies 0.36 eV higher. (+1/−1) lies 2.94 eV above the valence-band top and 0.67 eV below the conduction-band bottom. It takes more than one electron at once (negative U), and there the charge 0 lies 0.24 eV higher. (−1/−2) lies 3.07 eV above the valence-band top and 0.54 eV below the conduction-band bottom.", "At a charge of +3, it has 4 O at 2.10 to 2.30 Å. At a charge of +1, it has 3 O at 2.11 to 2.44 Å, and one Bi atom has moved 1.6 Å away from it. At a charge of −1, it has 2 O at 2.24 to 2.35 Å, and 2 O atoms have moved 1.2 to 1.5 Å away from it. At a charge of −2, with one unpaired electron and 54% of the atoms' spin on two Bi, it has 2 O at 2.24 to 2.36 Å, and 2 O atoms have moved 1.2 to 1.5 Å off their sites.", "Formation energy, not settled: 2.23 eV with the Fermi level in mid-gap (−3.19 eV at the valence-band top and 3.56 eV at the conduction-band bottom), under the conditions of growth that favour the defect most, with a chemical potential, counted from the element at 0 K, of 0.00 eV for Bi, in equilibrium with elemental Bi. Under the conditions that favour it least, it costs 1.60 eV more. Where the energy is below zero, the defect would form until it had moved the Fermi level.", "At a charge of +1 the defect can capture a hole from the valence-band top, which frees 2.15 eV. Its luminescence isn't settled, since its levels aren't, so these numbers are only for information. The atoms then move, by 27.6 amu^½ Å in mass-weighted distance, and give 1.36 eV to phonons, so the emission peaks at 0.78 eV. Of that relaxation, 0.34 eV is the correction for the cell's size, mostly for the ions' polarisation beyond it. The motion and its forces are only those within the cell. By the forces that set off that motion, the phonons' mean energy is 21 meV, and so the Huang–Rhys factor is 64. That makes the band 0.40 eV wide at half its height in the cold, and 0.64 eV at 300 K. The two states' parabolas cross 0.11 eV up, which is the classical barrier to capture without light. Any error in HSE06's gap passes into these energies. This capture is at the level (+2/+1), 2.15 eV above the valence-band top and 1.46 eV below the conduction-band bottom. That isn't among the levels above, since the state at a charge of +2 misses being stable by 0.36 eV where it comes nearest. In that state, with one unpaired electron and 49% of the atoms' spin on two Bi, it has 3 O at 2.12 to 2.28 Å, and 2 Bi atoms have moved 0.6 to 0.8 Å away from it.", "At a charge of −1 and −3 at least one starting structure didn't settle, or rearranged the whole cell, and is left out. The search stops at a charge of +3, though the defect has more electrons to lose. So a level may be missing, and the formation energy too high where the Fermi level is low.", "These further numbers aren't settled. A state at a charge of −3 isn't counted, since the whole cell rearranged. If it is counted, then by r²SCAN's own states, at +3, +2, +1, 0, −1, −2 and −3, (−2/−3) lies 0.28 eV below the conduction-band bottom.", "The remaining notes are on the crystal's structure and ground state.", "The ground state's band edges weren't searched for again with spin–orbit coupling, so its gap with that may be too wide.", "Without spin–orbit coupling, a wide gap in r²SCAN of an oxide of Bi is typically within about 10% of the measured edge of absorption."]}, "run_times": {"this_property": ["Our DFT code, r²SCAN single point (33 atoms, 5×5×5 k-mesh): 23 s on 16 vCPUs (AMD EPYC).", "Our DFT code, HSE06 single point with band energies (33 atoms, 3×3×3 k-mesh, bands at 2 k-points): 2.2 min on 16 vCPUs (AMD EPYC).", "Our DFT code, r²SCAN single point with band energies (33 atoms, 32 k-points, bands at 4 k-points): 27 s on 4 vCPUs (AMD EPYC).", "Our DFT code, r²SCAN DFPT Γ-point phonons, permittivity and Born charges with their ground state (33 atoms, 3×3×3 k-mesh, further k-points of its own for the field's response): 2.7 min on 16 vCPUs (AMD EPYC).", "pydefect, finite-size charge corrections, 28 runs: 2 to 4 s each on 4 vCPUs, summing to 67 s.", "Its runs, timed or not, include those on the perfect crystal, and any on an element, but not those behind its hull of competing phases."]}}